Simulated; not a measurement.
{"formula": "Rb2Sm2PaTe6", "space_group": "C2/m", "property": "electric field gradients and quadrupole couplings", "method": {"name": "r²SCAN+rVV10", "program": "our DFT code", "known_error": "In our tests on 74 crystals, none a known magnet or with a U, 83 quadrupole couplings lay typically 10% from the measured ones, but small ones can be far off, and in four salts with nearly degenerate d orbitals Fe's Mössbauer splittings were mostly 1.6 to 3 times too large."}, "notes": ["The gradients are for atoms at rest. Vzz is the tensor's principal value of largest size. A coupling is the size of eQVzz/h, for the isotope's tabulated quadrupole moment Q (Stone, IAEA, INDC(NDS)-0833, 2021). A site's number counts its element's sites in the structure's order.", "Spin–orbit coupling is left out, which can move the gradients at and beside Pa and Te. In our tests it moved some heavy elements' by next to nothing, and Bi's in Bi₂Se₃ by over half.", "The gradients are those of the magnetic state, whose order, uneven filling of the orbitals or slight distortion can give a site a gradient or an asymmetry that the structure's symmetry forbids. Where it makes a site's atoms differ, the largest is given. An NQR line leaves out the hyperfine field of that order, which would split it.", "Any hyperfine field from the 4f moments of Sm is left out.", "The remaining notes are on the crystal's structure and ground state.", "Few compounds of Pa have been made, so a missing competing phase is likelier than usual.", "Sm is calculated as trivalent, with its 4f electrons held in the core, so their moment and levels are left out. Its PAW file is pslibrary's, regenerated with an added f projector that was set by agreement with VASP.", "Sm's empty 4f level may really lie below the conduction band, and narrow the gap.", "A partly filled 5f shell has several states in r²SCAN, and a calculation can end in one that is up to 0.1 eV per atom above the lowest, with another gap and another ranking of the magnetic orders.", "With moments on an open 5f shell, the gap in r²SCAN+rVV10 was typically one to two thirds of HSE06's in our tests, both without spin–orbit coupling, which may narrow them.", "With spin–orbit coupling a gap in r²SCAN+rVV10 is usually too narrow, so it needn't be nearer the real one than the gap without.", "The ground state's values with spin–orbit coupling are our DFT code's without it, plus the changes that VASP finds in r²SCAN, since our DFT code can't add it with our PAW files that hold 4f electrons in the core.", "r²SCAN+rVV10 can choose the wrong magnetic order, or give one to a crystal that really has none."], "caution": "Some of these results are doubtful; see the notes after them.", "structure": {"cell": {"a": 7.768, "b": 13.438, "c": 8.988, "beta": 106.99}, "sites": [["Rb", "4g", 0, 0.168, 0], ["Sm", "4h", 0, 0.3327, 0.5], ["Pa", "2c", 0, 0, 0.5], ["Te", "4i", 0.2619, 0, 0.2969], ["Te", "8j", 0.2347, 0.1633, 0.7044]], "relaxed_in": "r²SCAN+rVV10", "starting_structure": "a calculated one from the Alexandria database"}, "values": {"sites": {"Rb": {"Vzz_1e21_V_per_m2": -2.8, "asymmetry": 0.09, "Vzz_axis": "at 45° to its shortest bond (to Te)", "isotope": "87Rb", "quadrupole_coupling_size_MHz": 9.05, "highest_NQR_line_MHz": 4.53}, "Sm": {"Vzz_1e21_V_per_m2": null}, "Pa": {"Vzz_1e21_V_per_m2": null}, "Te1": {"Vzz_1e21_V_per_m2": -2.57, "asymmetry": 0.5}, "Te2": {"Vzz_1e21_V_per_m2": -2.34, "asymmetry": 0.4}}}, "ground_state": {"method": "r²SCAN+rVV10", "program": "our DFT code", "energy_above_hull_meV_per_atom": 12, "magnetic_order_without_4f_moments": "ferromagnetic", "kind_of_order_is_decided_in_this_method": false}, "notes_on_the_results": {"notes": ["In 10²¹ V/m², Vzz comes out as +0.54 (asymmetry 0.81) at Sm. That isn't given as a value, since the 4f electrons are frozen as a round shell, which leaves out their own gradient.", "In 10²¹ V/m², Vzz comes out as −1.14 (asymmetry 0.11) at Pa. That isn't given as a value, since the f shell may be partly filled, and this calculation can't be relied on for which of its orbitals are filled.", "Where the asymmetry is near 1, Vzz's sign and axis say little.", "The remaining notes are on the crystal's structure and ground state.", "The ground state's moments on protactinium are the spins alone, without the orbital moments that spin–orbit coupling brings. The real moments on protactinium, and their order, may be quite different, or they may vanish.", "The magnetic order is undecided, since the lowest states are too close to rank with confidence. The spins lie 7.8 Å or more apart and hardly couple, so they would be paramagnetic at all but the lowest temperatures.", "The ground state's band edges weren't searched for again with spin–orbit coupling, so its gap with that may be too wide."]}, "run_times": {"this_property": ["Our DFT code, r²SCAN+rVV10 single point with electric field gradients (11 atoms, 100 k-points, spin-polarised): 29 s on 16 vCPUs (AMD EPYC)."]}}